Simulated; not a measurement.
{"formula": "C10H12CoN6O6", "space_group": "C2/c", "property": "magnetic ground state among collinear orders", "method": {"name": "r²SCAN+rVV10", "program": "dft", "known_error": "On insulators without a U in our tests, it told rightly whether a magnet has a net moment or is an antiferromagnet in 124 of 135, missed measured ordered moments by 0.4 μB on average, and gave an order to 9 of 22 that really have none. Its competing phases and elements may have used any of our builds. Put on one zero, their energies agreed within 0.13 meV per atom in nine of ten, but about one magnetic run in fifty ended in another state."}, "notes": ["The moments are spins alone, and a site's is that within a sphere whose radius is about 0.4 of its atom's shortest bond.", "A label such as O1 counts that element's sites, in the structure's order.", "Without a U, the gap in r²SCAN+rVV10 of a compound with moments on an open d shell can be several times too narrow."], "caution": "Some of these results are doubtful; see the notes after them.", "structure": {"cell": {"a": 7.653, "b": 12.548, "c": 13.447, "beta": 90.64}, "sites": [["Co", "4e", 0, 0.2032, 0.25], ["C", "8f", 0.0139, 0.2377, 0.5722], ["C", "8f", 0.044, 0.2559, 0.4721], ["C", "8f", 0.1403, 0.1168, 0.0681], ["C", "8f", 0.1654, 0.0959, 0.965], ["C", "8f", 0.2273, 0.0564, 0.1502], ["O", "8f", 0.186, 0.082, 0.2381], ["O", "8f", 0.1644, 0.4851, 0.3718], ["O", "8f", 0.1947, 0.3137, 0.2632], ["N", "8f", 0.0344, 0.195, 0.0965], ["N", "8f", 0.0882, 0.1595, 0.8961], ["N", "8f", 0.2359, 0.4842, 0.0673], ["H", "8f", 0.0742, 0.2877, 0.629], ["H", "8f", 0.1281, 0.3188, 0.4461], ["H", "8f", 0.174, 0.3829, 0.2971], ["H", "8f", 0.1688, 0.4743, 0.5151], ["H", "8f", 0.2351, 0.5041, 0.1406], ["H", "8f", 0.2168, 0.1743, 0.7888]], "relaxed_in": "r²SCAN+rVV10", "starting_structure": "a measured one from the Crystallography Open Database"}, "values": {"magnetic_order": "ferromagnetic", "kind_of_order_is_decided_in_this_method": false, "net_moment_μB_per_formula_unit": 3.0, "magnetisation_T": 0.11, "site_moments_μB": {"Co": 2.61, "O1": 0.04, "N1": 0.03}, "list_of_orders": [{"order": "spins opposed in none of the Co–Co pairs at 7.35 Å and all at 7.79 Å", "energy_meV_per_magnetic_atom": -0.1}, {"order": "spins opposed in none of the Co–Co pairs at 7.35 Å and half at 7.79 Å", "energy_meV_per_magnetic_atom": 0.0}, {"order": "spins opposed in half of the Co–Co pairs at 7.35 Å and half at 7.79 Å", "energy_meV_per_magnetic_atom": 0.0}, {"order": "spins opposed in half of the Co–Co pairs at 7.35 Å and all at 7.79 Å", "energy_meV_per_magnetic_atom": 0.0}, {"order": "parallel spins", "energy_meV_per_magnetic_atom": 0}, {"order": "spins opposed in all of the Co–Co pairs at 7.35 Å and all at 7.79 Å", "energy_meV_per_magnetic_atom": 0.0}]}, "ground_state": {"method": "r²SCAN+rVV10", "program": "dft", "energy_above_hull_meV_per_atom": 140}, "notes_on_the_results": {"notes": ["By their coarse meshes of k-points, the list's energies can be several meV off.", "Its volume ends 6% smaller than in the measured structure from which it began. The calculation leaves out thermal and zero-point expansion.", "The magnetic order is undecided, since the lowest states are too close to rank with confidence. One of them has opposed spins and no net moment, and the values are for another. The spins lie 7.3 Å or more apart and hardly couple, so they would be paramagnetic at all but the lowest temperatures.", "No state is clearly lower than this one, of those found from ten collinear starts. The list's distances and energies, per Co, are from rougher runs with fewer k-points, on the structure relaxed from parallel spins. With the full k-points, and relaxed only where that promised a gain, the best other state lies 0.1 meV per Co lower. That is so slight that parallel spins are shown by convention. In the rougher runs, an opposed order at 0.0 meV per Co has a gap in r²SCAN+rVV10 that is 0.05 eV wider than parallel spins'. The list leaves out further states, from 0.0 up."]}}